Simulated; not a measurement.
{"material": "amorphous SiO₂/largely crystalline HfO₂ with an oxide layer of Ta", "family": "dipole layers between amorphous silica and largely crystalline hafnia", "design": {"dopant": "Ta", "codopant": null, "share": 50}, "added_cations_1e14_per_cm2": {"Ta": 7.26}, "method": "Learned potentials made this structure. NEP89 quenched the two films, and PET-MAD relaxed them, and then, with every mass set to 25 u, melted the middle of the stack at 5000 K, held it at 3200 K for 4.5 ps, cooled it to 1400 K in 9 ps and then to 100 K, and relaxed it. r²SCAN at 500 eV (PAW, Γ point, dipole correction) then relaxed it for up to 12 steps, towards 0.12 eV/Å. Atoms tagged 0 stayed where the potentials put them, and those tagged 2 moved as one body. The undoped stacks' and crystalline oxides' values were calculated beforehand in the DFT code, with the same PAW files. A threshold shift is the vacuum step of a blank, which is the same stack with a layer of HfO₂, less this stack's.", "check_against_measurements": "This method missed its check: for six elements, differences between mean shifts were 0.32 V off, where 0.25 was allowed and predicting no change gives 0.44. That supports a large change's direction, and not its size. The other quantities are unchecked.", "limits": "There is no silicon channel, gate metal or fixed charge, and the layer was put at the interface by hand. The potentials have no explicit long-range electrostatics. PET-MAD's energies favour large dipoles more than r²SCAN's do, so it probably exaggerates differences between layers. The slab's free faces can set its gap. The melt's height is fixed by an assumed volume for each oxide, which the added thickness mostly repeats.", "note": "This is one small glass. Its step scatters from glass to glass by 0.6 to 1.2 V, depending on the layer, so only the mean of many is a prediction. A state's shares are as the DFT code divides it among the atoms, and another division would give other shares.", "zero_of_the_shifts": "The blank only adds HfO₂ to HfO₂, which should shift nothing, yet its vacuum step lies 0.26 ± 0.05 V from that of the stack with no layer, for an unknown cause. So the zero of these shifts is unsure by about that much, and those from the blank were mostly more negative than the measured ones. This layer's mean shift is negative from the blank and positive from the stack with no layer, so the calculation doesn't show which way it moves a threshold.", "threshold_shift_of_all_cells_V": {"mean": -0.119, "standard_error": 0.067, "cells": 127, "mean_from_the_stack_with_no_layer": 0.142}, "r2SCAN": {"vacuum_step_hafnia_less_silica_eV": -1.318, "slab_gap_eV": 3.749, "highest_filled_state_shares": {"O": 0.95, "Si": 0.0, "Hf": 0.02, "Ta": 0.02}, "lowest_empty_state_shares": {"O": 0.34, "Si": 0.0, "Hf": 0.03, "Ta": 0.62}, "threshold_shift_V": -0.322, "largest_force_left_eV_per_angstrom": 0.1, "dopants": {"Ta": {"effective_coordination_number": 4.93, "oxygen_bond_angstrom": 1.934, "share_of_its_oxygens_on_Si": 0.22, "share_of_its_oxygens_on_Hf": 0.56}}, "Si_O_Si_bridges": 44, "oxygens_on_one_Si": 8, "O_O_bonds": 0}, "HSE06_on_that_structure": {"vacuum_step_hafnia_less_silica_eV": -1.403, "slab_gap_eV": 4.828}, "structure_from_the_learned_potentials": {"cell_angstrom": [10.5, 10.5, 30.0], "elements": "O O Si O Si O Si O O O O Si O Si O O Si O O O O O O Si O O O O Si O O O Si Si Si O O Si O O Si O Si O O Si Si O O Si O Si Si O Si Si O O O O O O O O O O O Si O O Si Si O O Hf Hf O O O Hf Hf O O O O Hf Hf O Hf O Hf Hf O O O O O O O Hf Hf O O O O O O O O O Hf Hf O O O Hf Hf O O Hf O Hf O O O O Hf O Hf Hf O Hf Hf O O O O O Hf O Hf O O O Ta O O O O O O O O O O O Ta Ta O Ta O O Ta O Ta O O O Ta Ta O O", "tags": "0000110011101101010100000011000010000101101100111010111101000110010010101112212211121221222121112122111121111221121212222122211122211222121212211111111111111111111111111111", "positions_angstrom": [[2.664, 7.051, 7.583], [5.564, 3.476, 8.054], [6.219, 0.589, 7.084], [2.446, 10.055, 8.994], [4.435, 4.125, 11.858], [8.093, 10.071, 10.483], [6.163, 3.412, 6.554], [1.375, 8.033, 5.55], [5.398, 8.157, 12.115], [6.755, 6.752, 10.229], [10.166, 7.61, 12.154], [8.824, 4.387, 7.372], [5.007, 5.623, 11.896], [5.844, 1.664, 12.452], [7.292, 1.156, 8.196], [0.725, 5.407, 11.234], [5.41, 6.345, 6.06], [4.149, 7.118, 9.927], [6.736, 7.254, 5.751], [0.234, 10.134, 10.191], [0.376, 8.959, 7.801], [8.032, 5.595, 8.052], [9.531, 3.603, 8.612], [0.558, 3.048, 8.634], [3.46, 4.846, 8.632], [6.916, 9.828, 6.35], [5.222, 4.988, 16.237], [6.367, 1.484, 10.899], [0.179, 8.973, 6.203], [4.008, 6.889, 5.366], [3.392, 2.081, 8.654], [5.607, 4.732, 5.736], [1.321, 3.917, 11.513], [7.649, 8.38, 6.542], [3.836, 6.4, 8.51], [9.908, 4.815, 6.231], [5.872, 1.86, 6.087], [9.509, 0.326, 10.918], [5.21, 6.528, 7.659], [1.256, 7.78, 10.02], [0.377, 1.571, 13.326], [7.77, 8.082, 8.152], [5.352, 6.946, 11.032], [9.355, 6.764, 9.872], [9.162, 8.438, 5.904], [3.307, 0.58, 8.032], [7.935, 6.805, 9.118], [9.946, 0.558, 12.451], [7.899, 7.164, 14.323], [0.934, 4.253, 6.126], [2.828, 4.087, 12.102], [4.21, 3.451, 8.918], [7.53, 1.027, 9.848], [5.37, 3.198, 12.797], [1.098, 9.2, 9.22], [5.024, 8.29, 13.715], [0.987, 2.714, 5.504], [4.674, 3.467, 10.426], [1.383, 4.032, 7.655], [1.86, 5.415, 5.492], [4.829, 0.07, 7.78], [1.219, 3.098, 10.106], [8.97, 1.741, 10.258], [2.594, 0.757, 6.577], [7.766, 3.491, 6.572], [10.349, 5.818, 14.571], [0.278, 0.039, 5.697], [2.464, 6.873, 5.963], [5.311, 6.932, 14.479], [0.528, 1.597, 7.886], [0.159, 6.86, 10.794], [1.073, 1.298, 6.356], [2.186, 6.88, 20.685], [4.808, 3.426, 21.007], [8.815, 5.206, 20.422], [2.403, 8.742, 24.213], [0.933, 8.745, 22.82], [2.194, 4.848, 18.702], [8.904, 8.753, 22.612], [2.405, 1.74, 24.212], [8.675, 8.854, 20.502], [10.123, 10.499, 20.902], [1.722, 8.965, 18.914], [1.258, 10.494, 24.634], [7.083, 1.85, 19.078], [2.404, 5.238, 24.21], [10.321, 3.492, 23.097], [9.882, 1.748, 18.884], [7.658, 5.244, 24.197], [3.702, 6.991, 24.583], [5.067, 6.993, 23.107], [3.331, 1.707, 20.566], [3.701, 10.492, 24.588], [4.786, 1.491, 15.235], [8.041, 9.842, 16.175], [3.429, 3.169, 16.851], [8.904, 1.743, 22.615], [6.907, 1.241, 13.619], [0.936, 5.241, 22.814], [5.065, 10.492, 23.11], [0.789, 3.428, 19.153], [1.867, 0.889, 13.526], [4.826, 0.18, 20.997], [2.219, 3.409, 20.718], [3.65, 8.746, 22.627], [4.664, 4.985, 18.941], [9.524, 7.04, 20.893], [2.832, 0.225, 16.083], [7.734, 1.944, 16.197], [6.18, 8.744, 22.814], [5.068, 3.492, 23.107], [10.215, 5.349, 16.618], [10.092, 3.479, 20.892], [6.182, 1.741, 22.82], [4.563, 1.773, 18.934], [10.323, 6.993, 23.096], [3.134, 8.602, 20.483], [8.955, 6.996, 24.565], [6.512, 10.491, 24.632], [7.657, 8.744, 24.199], [8.908, 5.245, 22.612], [3.27, 5.25, 20.509], [1.257, 3.493, 24.634], [8.953, 10.496, 24.576], [3.654, 1.74, 22.626], [0.263, 0.102, 17.072], [9.682, 1.813, 16.62], [2.189, 0.012, 20.76], [7.659, 1.742, 24.203], [10.319, 10.496, 23.1], [3.702, 3.488, 24.583], [6.001, 10.447, 19.376], [8.591, 1.788, 20.503], [6.182, 5.244, 22.813], [6.512, 3.496, 24.628], [1.26, 6.99, 24.628], [4.559, 8.95, 19.098], [8.952, 3.494, 24.568], [5.578, 7.062, 18.875], [3.654, 5.239, 22.627], [6.109, 3.606, 19.519], [0.936, 1.744, 22.818], [6.514, 6.995, 24.627], [7.542, 0.069, 20.786], [9.676, 7.366, 13.955], [9.916, 4.956, 18.766], [7.581, 3.532, 20.887], [8.224, 5.076, 16.11], [4.752, 6.93, 20.852], [10.203, 1.737, 14.756], [9.576, 9.362, 18.768], [7.086, 5.511, 19.414], [0.519, 3.02, 12.595], [7.003, 8.524, 19.47], [10.354, 8.79, 14.985], [9.744, 7.249, 17.102], [3.476, 0.201, 14.19], [9.616, 9.057, 16.778], [1.979, 1.556, 18.757], [6.643, 6.1, 15.709], [4.487, 0.777, 12.668], [5.666, 9.57, 14.531], [3.378, 5.237, 17.136], [5.646, 0.343, 17.213], [6.632, 0.607, 15.455], [6.635, 7.254, 17.099], [3.926, 6.936, 17.648], [1.801, 5.608, 16.265], [3.914, 1.429, 17.052], [0.8, 10.493, 19.238], [3.445, 8.861, 13.773], [0.265, 3.39, 17.009]]}, "structure_after_r2SCAN": {"cell_angstrom": [10.5, 10.5, 30.0], "elements": "O O Si O Si O Si O O O O Si O Si O O Si O O O O O O Si O O O O Si O O O Si Si Si O O Si O O Si O Si O O Si Si O O Si O Si Si O Si Si O O O O O O O O O O O Si O O Si Si O O Hf Hf O O O Hf Hf O O O O Hf Hf O Hf O Hf Hf O O O O O O O Hf Hf O O O O O O O O O Hf Hf O O O Hf Hf O O Hf O Hf O O O O Hf O Hf Hf O Hf Hf O O O O O Hf O Hf O O O Ta O O O O O O O O O O O Ta Ta O Ta O O Ta O Ta O O O Ta Ta O O", "tags": "0000110011101101010100000011000010000101101100111010111101000110010010101112212211121221222121112122111121111221121212222122211122211222121212211111111111111111111111111111", "positions_angstrom": [[2.664, 7.051, 7.583], [5.564, 3.476, 8.054], [6.219, 0.589, 7.084], [2.446, 10.055, 8.994], [4.411, 4.118, 11.858], [8.07, 10.071, 10.46], [6.163, 3.412, 6.554], [1.375, 8.033, 5.55], [5.387, 8.151, 12.082], [6.771, 6.74, 10.231], [10.081, 7.659, 12.074], [8.824, 4.387, 7.372], [5.003, 5.608, 11.879], [5.792, 1.65, 12.368], [7.292, 1.156, 8.196], [0.734, 5.437, 11.222], [5.41, 6.345, 6.06], [4.152, 7.117, 9.921], [6.736, 7.254, 5.751], [0.226, 10.116, 10.19], [0.376, 8.959, 7.801], [8.032, 5.595, 8.052], [9.531, 3.603, 8.612], [0.558, 3.048, 8.634], [3.46, 4.846, 8.632], [6.916, 9.828, 6.35], [5.077, 5.009, 16.263], [6.364, 1.52, 10.837], [0.179, 8.973, 6.203], [4.008, 6.889, 5.366], [3.392, 2.081, 8.654], [5.607, 4.732, 5.736], [1.303, 3.941, 11.502], [7.649, 8.38, 6.542], [3.836, 6.4, 8.51], [9.908, 4.815, 6.231], [5.872, 1.86, 6.087], [9.491, 0.312, 10.888], [5.21, 6.528, 7.659], [1.273, 7.78, 10.011], [0.306, 1.613, 13.26], [7.77, 8.082, 8.152], [5.356, 6.93, 11.016], [9.382, 6.745, 9.814], [9.162, 8.438, 5.904], [3.307, 0.58, 8.032], [7.944, 6.803, 9.11], [9.875, 0.571, 12.426], [7.674, 7.237, 14.222], [0.934, 4.253, 6.126], [2.806, 4.08, 12.117], [4.21, 3.451, 8.918], [7.535, 1.032, 9.827], [5.356, 3.178, 12.778], [1.103, 9.198, 9.217], [4.85, 8.281, 13.628], [0.987, 2.714, 5.504], [4.643, 3.455, 10.43], [1.383, 4.032, 7.655], [1.86, 5.415, 5.492], [4.829, 0.07, 7.78], [1.231, 3.112, 10.098], [8.981, 1.728, 10.216], [2.594, 0.757, 6.577], [7.766, 3.491, 6.572], [10.11, 5.921, 14.468], [0.278, 0.039, 5.697], [2.464, 6.873, 5.963], [5.06, 6.928, 14.426], [0.528, 1.597, 7.886], [0.154, 6.877, 10.771], [1.073, 1.298, 6.356], [1.762, 7.068, 20.532], [4.393, 3.543, 20.839], [8.423, 5.386, 20.288], [1.937, 8.92, 24.079], [0.466, 8.923, 22.685], [1.822, 5.006, 18.529], [8.437, 8.931, 22.478], [1.938, 1.918, 24.078], [8.259, 9.029, 20.362], [9.672, 10.687, 20.789], [1.327, 9.14, 18.802], [0.791, 10.671, 24.5], [6.63, 2.055, 18.966], [1.938, 5.416, 24.076], [9.854, 3.669, 22.963], [9.449, 1.903, 18.739], [7.191, 5.421, 24.063], [3.236, 7.169, 24.449], [4.6, 7.17, 22.973], [2.91, 1.874, 20.42], [3.234, 10.669, 24.454], [4.683, 1.554, 15.029], [7.854, 9.825, 16.012], [3.173, 3.252, 16.673], [8.437, 1.92, 22.481], [6.837, 1.134, 13.508], [0.469, 5.419, 22.68], [4.598, 10.67, 22.976], [0.403, 3.601, 19.079], [1.803, 0.943, 13.368], [4.374, 0.322, 20.866], [1.816, 3.624, 20.625], [3.183, 8.924, 22.493], [4.262, 5.182, 18.845], [9.11, 7.219, 20.766], [2.694, 0.291, 15.89], [7.561, 1.998, 16.05], [5.713, 8.921, 22.68], [4.602, 3.669, 22.973], [10.012, 5.477, 16.512], [9.66, 3.636, 20.778], [5.715, 1.918, 22.686], [4.106, 1.728, 18.732], [9.856, 7.17, 22.962], [2.74, 8.784, 20.342], [8.488, 7.173, 24.431], [6.045, 10.668, 24.498], [7.19, 8.922, 24.065], [8.441, 5.422, 22.478], [2.844, 5.451, 20.38], [0.79, 3.67, 24.5], [8.486, 10.673, 24.441], [3.187, 1.917, 22.492], [0.052, 0.231, 17.006], [9.492, 1.936, 16.515], [1.76, 0.169, 20.688], [7.192, 1.919, 24.069], [9.852, 10.673, 22.966], [3.235, 3.666, 24.449], [5.583, 10.602, 19.256], [8.158, 1.966, 20.361], [5.715, 5.421, 22.679], [6.046, 3.674, 24.494], [0.793, 7.168, 24.494], [4.162, 9.093, 18.937], [8.486, 3.672, 24.434], [5.209, 7.239, 18.707], [3.187, 5.416, 22.492], [5.732, 3.827, 19.402], [0.469, 1.921, 22.684], [6.047, 7.172, 24.492], [7.114, 0.244, 20.639], [9.452, 7.461, 13.841], [9.529, 5.104, 18.649], [7.17, 3.724, 20.765], [8.042, 5.174, 16.02], [4.322, 7.113, 20.703], [10.143, 1.791, 14.694], [9.18, 9.54, 18.643], [6.69, 5.712, 19.316], [0.435, 3.07, 12.55], [6.601, 8.679, 19.346], [10.153, 8.865, 14.887], [9.667, 7.371, 17.092], [3.4, 0.19, 14.0], [9.468, 9.147, 16.686], [1.485, 1.778, 18.796], [6.433, 6.16, 15.649], [4.416, 0.777, 12.488], [5.388, 9.596, 14.468], [3.108, 5.326, 17.004], [5.479, 0.424, 17.071], [6.517, 0.605, 15.358], [6.41, 7.357, 17.002], [3.652, 7.066, 17.368], [1.588, 5.659, 16.046], [3.766, 1.53, 16.78], [0.397, 10.667, 19.178], [3.278, 8.857, 13.544], [0.017, 3.529, 16.93]]}, "run_times": ["melt and quench of 2 cells with the learned potential PET-MAD, 64 runs (172 atoms): 2,169 to 5,211 s each on 4 vCPUs (AMD EPYC, Intel Xeon).", "r²SCAN relaxation, 128 runs (172 atoms): 123 to 933 s each on 16 vCPUs (AMD EPYC, Intel Xeon).", "HSE06 single point, 4 runs (172 atoms): 501 to 856 s each on 16 vCPUs (AMD EPYC, Intel Xeon)."]}